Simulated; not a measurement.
{"formula": "Y2Br5", "space_group": "P2_1/m", "property": "magnetic ground state among collinear orders", "method": {"name": "r²SCAN+rVV10", "program": "dft", "known_error": "On insulators without a U in our tests, it told rightly whether a magnet has a net moment or is an antiferromagnet in 124 of 135, missed measured ordered moments by 0.4 μB on average, and gave an order to 9 of 22 that really have none. Its competing phases and elements may have used any of our builds. Put on one zero, their energies agreed within 0.13 meV per atom in nine of ten, but about one magnetic run in fifty ended in another state."}, "notes": ["The moments are spins alone, and a site's is that within a sphere whose radius is about 0.4 of its atom's shortest bond.", "A label such as Y1 counts that element's sites, in the structure's order."], "caution": "Some of these results are doubtful; see the notes after them.", "structure": {"cell": {"a": 7.918, "b": 3.941, "c": 13.07, "beta": 90.82}, "sites": [["Y", "2e", 0.0848, 0.25, 0.1588], ["Y", "2e", 0.5959, 0.25, 0.6553], ["Br", "2e", 0.1475, 0.25, 0.7784], ["Br", "2e", 0.146, 0.25, 0.3813], ["Br", "2e", 0.4502, 0.25, 0.1845], ["Br", "2e", 0.6409, 0.25, 0.4258], ["Br", "2e", 0.8105, 0.25, 0.9888]], "relaxed_in": "r²SCAN+rVV10", "starting_structure": "a calculated one, made by putting other elements into a structure from the Materials Project or the Crystallography Open Database and relaxing it with the learned potential PET-OMat"}, "values": {"magnetic_order": "antiferromagnetic", "kind_of_order_is_decided_in_this_method": false, "net_moment_μB_per_formula_unit": 0.0, "site_moments_μB": {"Y1": [0.18, -0.18], "Y2": [0.19, -0.19]}, "list_of_orders": [{"order": "the ground state's order (spins opposed in all of the Y2–Y2 pairs at 4.74 Å, none of the Y1–Y1 pairs at 4.77 Å and all of the Y1–Y2 pairs at 6.26 Å)", "energy_meV_per_magnetic_atom": -0.9}, {"order": "spins opposed in none of the Y2–Y2 pairs at 4.74 Å, none of the Y1–Y1 pairs at 4.77 Å and all of the Y1–Y2 pairs at 6.26 Å", "energy_meV_per_magnetic_atom": -0.8}, {"order": "spins opposed in all of the Y2–Y2 pairs at 4.74 Å, all of the Y1–Y1 pairs at 4.77 Å and all of the Y1–Y2 pairs at 6.26 Å", "energy_meV_per_magnetic_atom": -0.7}, {"order": "parallel spins", "energy_meV_per_magnetic_atom": 0}]}, "ground_state": {"method": "r²SCAN+rVV10", "program": "dft", "energy_above_hull_meV_per_atom": 0}, "notes_on_the_results": {"notes": ["By their coarse meshes of k-points, the list's energies can be several meV off.", "The magnetic order is undecided, since the lowest states are too close to rank with confidence. One of them has a net moment of 1.0 μB per formula unit, and the values are for another. Spins are parallel out to 4.00 Å, and opposed in all of the Y2–Y2 pairs at 4.74 Å and in none of the Y1–Y1 pairs at 4.77 Å. The spins form (1 0 −2) layers 2.5 to 2.6 Å apart, two up and two down.", "This is the lowest state found from 25 collinear starts. The list's distances and energies, per Y, are from rougher runs with fewer k-points, on the structure relaxed from parallel spins. With the full k-points, and relaxed only where that promised a gain, this state lies 0.9 meV per Y below parallel spins. Relaxing this order promised next to no gain, so its structure is the one to which the parallel start relaxed. The gap depends on the order: in r²SCAN+rVV10 and on the same k-points, another state, with a net moment of 1.0 μB per formula unit, has a gap that is 0.21 eV narrower. The list leaves out further states, from −0.7 up.", "Where a spin is spread over several atoms, as here, the gap in r²SCAN+rVV10 was typically about half of HSE06's in our tests."]}}